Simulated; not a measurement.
{"step": "RuCl2(CO)* → RuCl(CO)* + Cl*", "face": "Ru(0001)", "about": "Part of a network of reactions for the thermal atomic layer deposition of Ru on itself. The slab was cut from the crystal at rev-vdW-DF2's lattice (a = 2.711, c = 4.276 Å), and is 6.4 Å thick, with its lowest 50% of atoms held. In rev-vdW-DF2's tests of this slab with Cl, CO and an adatom, a finer k-mesh than the energies' moved an energy of adsorption by up to 0.01 eV (0.5%), a wider cell (where the site was the same) by 0.01 eV (0.6%), and more held layers by 0.07 eV (3.3%), where the percentages are of those energies' mean size.", "method": "Plane-wave PAW DFT in our DFT code. rev-vdW-DF2 made the structures and vibrations, from starts that learned potentials proposed, and r²SCAN+rVV10, optB88-vdW and RPBE are single points on those structures. optB88-vdW is close kin to rev-vdW-DF2, so their agreement shows little, and RPBE has no dispersion, so it binds large fragments too weakly. A star marks what is adsorbed. Each fragment is alone in its cell on a clean face, where a film that grows is crowded and rough. Energies are electronic, with no zero-point energy unless they say so. The slab is Ru64, with its lowest 32 atoms held, in a cell of 1.02 nm² by 22.5 Å, with a dipole correction. Its k-mesh is 2×2 shifted for structures and 3×3 shifted for energies, which are extrapolated from a Gaussian smearing of 0.2 eV. Each energy had a search for lower electronic states. rev-vdW-DF2's also tested for a magnet, and the other methods have spin only where it found one. Wavenumbers are with the slab held still, so by the reduced mass the stretch of a bond to one of its atoms is too low, by up to about half where that atom is much the lighter. Reactants and products are each at their lowest found, and apart, from runs that aren't among those timed here. Atoms count as bonded within 1.22 times the sum of their covalent radii plus 0.1 Å, and hollows of different stacking aren't told apart.", "search": "The learned potential PET-MAD began 18 scans and 40 guesses with the bonds half made, and refined the lowest, which it also tried at 24 other places. Another learned potential climbed from 32 copies of the lowest tops. DFT tried 4 of the lowest paths, and a lower one may exist. Moves between sites and conformers are taken to be faster than the step. One calculator jumped between all these structures, which is the likely cause of any warning on its trajectory's energy.", "known_errors": ["Against 15 barriers of small molecules on Ru, Rh, Ir and NiAl, derived from measurements (three are those of functionals that match molecular beams, one of them RPBE), the mean absolute error was 0.41 eV (46% of the mean size) in rev-vdW-DF2, 0.50 (55%) in r²SCAN+rVV10, 0.35 (39%) in optB88-vdW and 0.16 (18%) in RPBE. On average rev-vdW-DF2 put the 7 from the gas 0.56 eV (77%) too low, the 5 splittings on the surface 0.29 eV (31%) too low and the 3 recombinations 0.28 eV (22%) too high. In rev-vdW-DF2, 29 differences between them of over 0.2 eV (0.87 on average) were 58% off, and 86% had the right sign. So rev-vdW-DF2 missed our pass mark (0.2 eV and 25%, with differences under 50% off and 85% right in sign). RPBE met it. Trends between faces are barely tested. No measured case had a halogen, a precursor or a large ligand, or was on Mo or a silicide.", "In all 26 whole reactions that were checked against tabulated enthalpies (of metal halides, carbonyls and RuO₄), all four methods put the way from the gaseous precursor to the film too far uphill, by a mean 1.6 to 1.9 eV a molecule (47% to 57% of the mean size). Their spread doesn't show this error, and how it's shared among the steps is unknown.", "A random 162 steps were searched again on PET-MAD alone, about three times as hard and from another seed. In rev-vdW-DF2 its top was over 0.1 eV lower (about 14% of a typical barrier) in 24, and that much higher in 11. Only 10 of the lower ones were converged saddles that lead to the products, and those were at most 0.5 eV lower.", "As a test of the program alone, VASP made r²SCAN+rVV10 single points on the same structures for 1099 steps of smaller fragments without spin. Its barriers differed from our DFT code's by a mean 0.004 eV (0.6% of their mean size), and by at most 0.03."], "outcome": "The top is a saddle that was converged on DFT's forces, with a negative curvature along its mode. DFT relaxations from its two sides gave the structures before and after it. Those could stop at 0.05 eV/Å, so either may be a shelf and no true minimum. The saddle's mode hardly changes the reacting Ru–Cl distance, so it's mainly another motion, such as a turn, a slide or an approach to the slab.", "top_above_the_reactants_eV": {"rev-vdW-DF2": 0.08, "r²SCAN+rVV10": -0.03, "optB88-vdW": 0.07, "RPBE": 0.08, "range": "0.11 eV, of values near zero (0.11 eV without RPBE)"}, "reaction_energy_eV": {"rev-vdW-DF2": -0.78, "r²SCAN+rVV10": -0.83, "optB88-vdW": -0.81, "RPBE": -0.93, "range": "0.15 eV, 18% of their mean size (0.05 eV without RPBE)", "signs": "agree"}, "rates": {"about": "By transition-state theory, at kT/h over the highest in free energy of the top and the two sides, with no tunnelling, diffusion or count of equivalent paths. Where two fragments meet, a constant is per site, and is to be multiplied by both coverages. The adsorbate's atoms vibrate harmonically on a rigid slab, with imaginary modes and those under 50 cm⁻¹ raised to that, which understates the entropy of what is loosely bound.", "°C": [200, 300, 400], "forward": {"rev-vdW-DF2_zero_point_change_to_the_top_eV": -0.01, "rev-vdW-DF2_prefactor_over_the_top_at_300_°C_per_s": "4.6e+12", "log10_rate_constant_per_s": {"rev-vdW-DF2": [11.9, 12.1, 12.2], "r²SCAN+rVV10": [13.0, 13.0, 13.0], "optB88-vdW": [12.1, 12.2, 12.3], "RPBE": [11.9, 12.0, 12.1], "range": [1.1, 1.0, 0.9], "range_without_RPBE": [1.1, 0.9, 0.8]}}, "backward": {"rev-vdW-DF2_zero_point_change_to_the_top_eV": -0.04, "rev-vdW-DF2_prefactor_over_the_top_at_300_°C_per_s": "7.1e+12", "log10_rate_constant_per_s": {"rev-vdW-DF2": [4.0, 5.6, 6.7], "r²SCAN+rVV10": [4.6, 6.1, 7.2], "optB88-vdW": [3.9, 5.5, 6.6], "RPBE": [2.4, 4.3, 5.6], "range": [2.2, 1.8, 1.6], "range_without_RPBE": [0.7, 0.6, 0.6]}}}, "in_rev-vdW-DF2": {"apart": {"RuCl2(CO)*": "Ru to 3 Ru; C to 3 Ru; O to 1 Ru; Cl to 1 Ru (×2)", "RuCl(CO)*": "Ru to 3 Ru; C to 1 Ru; Cl to 1 Ru", "Cl*": "Cl to 3 Ru"}, "along_the_path": {"before": {"eV_against_the_top_on_the_structures_mesh": -0.1, "parting_Ru1–Cl4_Å": 2.35, "bonded": "Ru to 3 Ru; C to 3 Ru; O to 1 Ru; Cl to 1 Ru (×2)"}, "top": {"eV_against_the_top_on_the_structures_mesh": 0.0, "parting_Ru1–Cl4_Å": 2.47, "bonded": "Ru to 3 Ru; C to 3 Ru; O to 1 Ru; Cl to 1 Ru (×2)"}, "after": {"eV_against_the_top_on_the_structures_mesh": -0.34, "parting_Ru1–Cl4_Å": 4.26, "bonded": "Ru to 4 Ru; C to 3 Ru; O to 1 Ru; Cl to 3 Ru; Cl to 2 Ru"}}, "at_the_top": {"bonds_to_the_slab_Å": {"Ru1–Ru(s)": [2.44, 2.72, 2.75], "C2–Ru(s)": [2.18, 2.29, 2.38], "O3–Ru(s)": [2.23], "Cl4–Ru(s)": [2.45], "Cl5–Ru(s)": [2.44]}, "own_bonds_Å": {"Ru1–C2": 1.92, "C2–O3": 1.25, "Ru1–Cl4": 2.47, "Ru1–Cl5": 2.41}, "bader_charge_e": -1.07, "bader_charges_e": {"Ru1": 0.5, "C2": 0.41, "O3": -1.07, "Cl4": -0.46, "Cl5": -0.46}, "work_function_eV": {"clean": 5.3, "with_it": 5.33}, "d_band_centre_of_the_bonded_atoms_when_clean_eV": -1.46, "moment_of_the_cell_μB": 0.49, "largest_move_of_a_slab_atom_Å": 0.09, "wavenumbers_cm-1": "47i 34 46 70 100 172 185 189 205 220 242 279 375 483 1430", "structure_Å": "Ru1 0.00 0.00 2.08; C2 -1.56 -1.05 1.69; O3 -2.56 -1.59 2.19; Cl4 2.28 -0.94 2.34; Cl5 0.09 2.39 2.40; Ru(s) -0.35 -1.80 0.04; Ru(s) -1.71 0.54 0.04; Ru(s) 0.98 0.53 -0.09; Ru(s) -3.09 -1.82 0.04; Ru(s) 2.37 -1.80 0.05; Ru(s) -0.35 2.90 0.06"}}, "run_times": ["a search for a fragment's poses with the learned potential PET-MAD (69 atoms): 765 s on 16 vCPUs (AMD EPYC).", "a search for a step's saddles with the learned potential PET-MAD (69 atoms): 643 s on 16 vCPUs (AMD EPYC).", "rev-vdW-DF2 search for a saddle and its ends in our DFT code, with the learned potential PET-MAD choosing the steps, 2 runs (69 atoms): 759 to 1,930 s each on 16 vCPUs (AMD EPYC).", "rev-vdW-DF2 relaxation of a slab in our DFT code (64 atoms): 29 s on 16 vCPUs (AMD EPYC).", "rev-vdW-DF2 single point on a slab in our DFT code, with a search for lower electronic states, 3 runs (64 to 69 atoms): 16 to 538 s each on 16 vCPUs (AMD EPYC).", "r²SCAN+rVV10 single point on a slab in our DFT code, with a search for lower electronic states, 2 runs (64 to 69 atoms): 130 to 474 s each on 16 vCPUs (AMD EPYC).", "optB88-vdW single point on a slab in our DFT code, with a search for lower electronic states, 2 runs (64 to 69 atoms): 32 to 383 s each on 16 vCPUs (AMD EPYC).", "RPBE single point on a slab in our DFT code, with a search for lower electronic states, 2 runs (64 to 69 atoms): 24 to 280 s each on 16 vCPUs (AMD EPYC).", "searches for saddles and their ends with a learned potential, and not DFT (69 atoms): 12 s on one shared H100.", "rev-vdW-DF2 force constants of an adsorbate by finite differences in our DFT code (69 atoms): 537 s on 16 vCPUs (AMD EPYC)."]}